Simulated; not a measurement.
{"formula": "Ag2MgGeO4", "space_group": "I-4", "property": "point defect", "of": {"defect": "Sr on Ag's site", "site": ["Ag", "2c", 0, 0.5, 0.25]}, "method": {"name": "r²SCAN supercell at one k-point, searched from several starting structures in PBEsol, corrected for its size, and set against HSE06's band edges", "program": "VASP 6.6.1, with our DFT code for the band edges and the permittivity, and pydefect 0.10.1 for the correction", "known_error": "Twenty donors' levels were 0.15 eV from measured ones on average, but the seven deeper than 0.1 eV were 0.4 off and the worst 1.4; formation energies were 0.5 eV off for Schottky and Frenkel pairs, nearly all in halides, and a like calculation of neutral oxygen vacancies was 0.8 eV off."}, "notes": ["Charges from +1 to −1 were calculated, in a supercell of 64 atoms whose images lie 10.1 Å apart. There, at one mean-value k-point, away from Γ, VASP relaxed nine defect structures with PBEsol, and then, with r²SCAN, the best at each charge that the defect held. A relaxation stops, often at its first step in the second functional, once it is predicted to gain under 4 meV more in the first or 8 meV in the second, and that gain is counted. One that runs out of steps may have up to 50 meV left. The size correction (after Kumagai and Oba) uses a static permittivity of 8.4 to 12.4 by axis. Of two sites it is on the one that is lowest at a charge of +1, by 0.13 eV in PBEsol. Its other charges were started only there, and on another site its levels may differ.", "Only the nearest neighbours are listed, so longer bonds may be left out.", "The remaining notes are on the crystal's structure and ground state.", "r²SCAN puts Cu's and Ag's filled d levels too high, so such a compound's gap is typically 0.8 to 1.5 eV too narrow, and can close."], "caution": "Some of these results are doubtful; see the notes after them.", "structure": {"cell": {"a": 5.054, "c": 8.599}, "sites": [["Ag", "2a", 0, 0, 0], ["Ag", "2c", 0, 0.5, 0.25], ["Mg", "2b", 0, 0, 0.5], ["Ge", "2d", 0, 0.5, 0.75], ["O", "8g", 0.1624, 0.2665, 0.6324]], "relaxed_in": "r²SCAN", "starting_structure": "a calculated one from the Alexandria database"}, "values": {"host_band_gap_eV": 1.98, "stable_charges": [1, 0], "further_charges_may_be_stable": true, "transition_levels": [{"charges": "+1/0", "above_valence_band_eV": 1.93, "below_conduction_band_eV": 0.05, "kind": "shallow donor"}], "formation_energy_with_fermi_level_at_valence_band_top_eV": {"+1": -0.33, "0": 1.6}, "formation_energy_with_fermi_level_in_mid_gap_eV": 0.66, "growth_for_these_energies": {"chemical_potentials_from_elements_at_0_K_eV": {"Sr": -6.92, "Ag": -0.06}, "in_equilibrium_with": ["the phases into which the crystal would decompose, in its place", "solid Ag₄GeO₄ (structure by analogy)", "solid Mg₂GeO₄ from the Materials Project", "solid Ag₅GeO₄ from the Materials Project", "solid MgGeO₃ from the Materials Project", "solid SrMgGe₂O₆ (structure by analogy)"]}}, "ground_state": {"method": "r²SCAN", "program": "our DFT code", "energy_above_hull_meV_per_atom": 42, "magnetic_order": "none"}, "notes_on_the_results": {"notes": ["Aligned by the mean electrostatic potential, HSE06's valence-band top lies 0.87 eV below r²SCAN's, and its conduction-band bottom 0.34 eV above r²SCAN's, whose gap is 0.78 eV with the supercell's settings. Unless it is said below, a deep level stays put while those edges move, so its depth changes by that edge's shift.", "The level (+1/0) is shallow: no deeper state of its electron was found by a search that began in PBEsol, and a hydrogen-like model with a calculated band mass of 0.31 free-electron masses binds it by roughly 0.047 eV.", "At a charge of +1, it has 4 O at 2.43 Å, where Ag had 4 O at 2.40 Å.", "By these energies the crystal can't form from O₂ at 1000 K and 1 bar (−1.10 eV for O), so, of the growths that its competing phases allow, the one that needs the least of that gas is taken, whether or not it is the best. These energies put the crystal 42 meV per atom above its competing phases of other formulas, so it is taken as level with them, which narrows the chemical potentials' range or fixes them.", "At a charge of −1 the extra electrons spread widely from each of the search's usual starting structures that settled in PBEsol, whose conduction band lies too low. So three distorted starting structures were relaxed again at a k-point where that band lies 0.96 eV higher. None gave a settled structure with those electrons localised in the gap. A DX centre isn't ruled out.", "With the Fermi level less than 0.33 eV above the valence-band top its energy is below zero, so it would form until it had pushed the Fermi level back."]}, "run_times": {"this_property": ["Our DFT code, r²SCAN single point (8 atoms, 75 k-points): 3 s on 4 vCPUs (AMD EPYC 9R05).", "Our DFT code, HSE06 single point with band energies (8 atoms, 128 k-points, bands at 1 k-point): 35 s on 16 vCPUs (Intel Xeon).", "Our DFT code, r²SCAN single point with band energies (8 atoms, 6×6×6 k-mesh, bands at 4 k-points): 6 s on 4 vCPUs (Intel Xeon 6975P-C).", "Our DFT code, r²SCAN DFPT Γ-point phonons, permittivity and Born charges with their ground state (8 atoms, 6×6×6 k-mesh, further k-points of its own for the field's response): 1.9 min on 4 vCPUs (AMD EPYC 9R45).", "pydefect, finite-size charge corrections, 8 runs: 2 to 3 s each on 4 vCPUs (AMD EPYC), summing to 21 s.", "Its runs, timed or not, include those on the perfect crystal, and any on an element, but not those behind its hull of competing phases."]}}